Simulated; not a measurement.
{"formula": "CH4Co2O7P2", "space_group": "C2/c", "property": "orbital make-up of the electronic states", "method": {"name": "r²SCAN+rVV10, with Löwdin's projections of the states", "program": "our DFT code", "known_error": "In our tests on 61 crystals, our DFT code and VASP agreed within 0.05 eV on a centre and 1 point on a share nine times in ten, but another choice of orbitals often changes a share by 10 to 60% of itself, and typically moves a centre by 0.1 eV, or by 0.3 for an early metal's d and 0.7 for a metal's p."}, "notes": ["Our DFT code projects the states on free atoms' orbitals, made orthogonal by Löwdin's method, and our own script averages over energy, so counts and shares are approximate.", "A shell's centre is the mean energy of the middle 80% of its filled states, over all its element's atoms, and its marks are the means around their 10% and 90% points. Its count includes its share of the bonds, so a formally empty shell has one too.", "What a shell has below the lowest energy that is counted, as in the 2s bands of N, O and F, is left out, so its count can be short.", "Energies are from the valence-band top, and states are counted down to −12 eV. A shell may have gaps between its marks, so its centre is a mean and needn't be a level. Weight in a distant band can pull a mark far out, and the centre too.", "The shares of the highest filled and the lowest empty state are means over any states that are degenerate with them. Those within 0.3 eV can differ, since a flatter band nearby can outweigh that state.", "The rest of the states lies in shells that aren't named, such as most elements' outer s, or in no orbital, as between the atoms. Most metals' empty p shells aren't projected on, so their neighbours' counts and shares take in part of that weight.", "The remaining notes are on the crystal's structure and ground state.", "Without a U, the gap in r²SCAN+rVV10 of a compound with moments on an open d shell can be several times too narrow.", "r²SCAN+rVV10 can choose the wrong magnetic order, or give one to a crystal that really has none."], "values": {"filled_shells": {"Co 3d": {"electrons_per_atom": 7.2, "centre_eV": -2.17, "lower_mark_eV": -5.5, "upper_mark_eV": -0.2}, "H 1s": {"electrons_per_atom": 0.5, "centre_eV": -7.51, "lower_mark_eV": -9.7, "upper_mark_eV": -4.6}, "C 2p": {"electrons_per_atom": 3.6, "centre_eV": -6.11, "lower_mark_eV": -8.9, "upper_mark_eV": -3.3}, "P 3p": {"electrons_per_atom": 1.2, "centre_eV": -7.13, "lower_mark_eV": -8.5, "upper_mark_eV": -4.3}, "O 2p": {"electrons_per_atom": 5.1, "centre_eV": -5.12, "lower_mark_eV": -8.7, "upper_mark_eV": -2.5}}, "shares_within_0.3_eV_of_the_valence_band_top_percent": {"Co 3d": 91, "O 2p": 8, "the rest": 1}, "shares_within_0.3_eV_of_the_conduction_band_bottom_percent": {"Co 3d": 92, "O 2p": 5, "P 3p": 1, "the rest": 2}, "shares_of_the_highest_filled_state_percent": {"Co 3d": 88, "O 2p": 10, "P 3p": 1, "the rest": 1}, "shares_of_the_lowest_empty_state_percent": {"Co 3d": 93, "O 2p": 4, "P 3p": 1, "the rest": 2}}, "structure": {"cell": {"a": 18.742, "b": 8.201, "c": 8.863, "beta": 106.86}, "sites": [["Co", "4c", 0.25, 0.25, 0], ["Co", "4e", 0, 0.5263, 0.25], ["Co", "8f", 0.1844, 0.3876, 0.4339], ["H", "8f", 0.0672, 0.3031, 0.5415], ["H", "8f", 0.0616, 0.0739, 0.1771], ["H", "8f", 0.0926, 0.0402, 0.0089], ["H", "8f", 0.1438, 0.2309, 0.6489], ["C", "8f", 0.1037, 0.1081, 0.1194], ["P", "8f", 0.0931, 0.3222, 0.0749], ["P", "8f", 0.1946, 0.0438, 0.243], ["O", "8f", 0.0199, 0.3439, 0.9429], ["O", "8f", 0.0883, 0.4085, 0.2278], ["O", "8f", 0.1177, 0.272, 0.5414], ["O", "8f", 0.1592, 0.3825, 0.0235], ["O", "8f", 0.1843, 0.1248, 0.8065], ["O", "8f", 0.2217, 0.1708, 0.3731], ["O", "8f", 0.2467, 0.0427, 0.1377]], "relaxed_in": "r²SCAN+rVV10", "starting_structure": "a measured one from the Crystallography Open Database"}, "ground_state": {"method": "r²SCAN+rVV10", "program": "our DFT code", "energy_above_hull_meV_per_atom": 37, "magnetic_order": "antiferromagnetic"}, "run_times": {"this_property": ["Our DFT code, r²SCAN+rVV10 single point with density of states (128 atoms, 3×3×3 k-mesh, 196-point k-mesh for the density of states, spin-polarised): 29 min on 16 vCPUs (AMD EPYC)."]}}